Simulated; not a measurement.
{"formula": "Ca3Cu3Zn", "space_group": "Cmcm", "property": "optical response and colour of a metal", "method": {"name": "r²SCAN", "program": "dft", "known_error": "In our tests on 21 metals, its reflectance near 633 nm missed the measured one by 4 percentage points in the median, but by 19 to 28 in copper, TiN and AuAl₂, and in an earlier test by 38 in VN."}, "notes": ["The spectrum is that of independent particles, without local fields or spin–orbit coupling. The free electrons' damping isn't calculated, but taken as 0.1 eV. The transitions between bands are smeared by 0.1 eV, and their lifetimes, which would smooth peaks and dips, are left out.", "A reflectance is a flat surface's at normal incidence, and the colour is that of its mirror reflection in daylight. They and ε are means over polarisations. The film is free-standing and has that mean ε, and the sunlight is AM1.5G. The sphere is far smaller than the wavelength, and a value for a range is a mean over photon energy.", "r²SCAN puts the filled d bands of Cu too high, so any transitions from them begin too low, in a true metal by some tenths of an eV.", "The lowest plasmon is taken as the first energy at which ε₁ rises through zero with an ε₂ under 2, or under 5 if that zero is sharp. The strongest peak of energy loss can lie far higher. Over 8 eV ε₁ often grazes zero, so the plasmon can be many eV wide, and another zero could have counted. Its energy hasn't been tested against measurement."], "caution": "The crystal's structure or ground state is in some doubt; see the notes after the results.", "structure": {"cell": {"a": 4.214, "b": 10.643, "c": 13.43}, "sites": [["Ca", "4c", 0, 0.0113, 0.25], ["Ca", "8f", 0, 0.2755, 0.6053], ["Cu", "4c", 0, 0.3214, 0.25], ["Cu", "8f", 0, 0.4376, 0.0851], ["Zn", "4a", 0, 0, 0]], "relaxed_in": "r²SCAN", "starting_structure": "a guess, made by putting other elements into another crystal's structure, and relaxing or resizing it with learned potentials"}, "values": {"unscreened_plasma_energy_of_free_electrons_eV": 3.64, "least_unscreened_plasma_energy_over_polarisations_eV": 2.36, "polarisation_of_plasmon_and_onset": "along a", "lowest_plasmon_eV": 10.92, "interband_onset_eV": null, "reflectance_percent": {"450 nm": 60, "550 nm": 75, "633 nm": 77, "650 nm": 77}, "permittivity_at_633_nm": {"ε1": -13, "ε2": 9.0}, "interband_ε2": {"0.5 eV": 122, "0.75 eV": 61, "1 eV": 42, "1.25 eV": 25, "1.5 eV": 16, "2 eV": 8.3, "3 eV": 4.2, "5 eV": 3.5}, "plasmonic_quality_−ε1/ε2_at_633_nm": 1.5, "colour_CIELAB": {"L*": 89, "a*": -3, "b*": 11, "C*": 12}, "sunlight_absorbed_by_an_opaque_piece_percent": 26, "daylight_through_a_10_nm_film_percent": 44, "width_of_hyperbolic_range_eV": 0.0, "absorption_of_a_small_sphere_in_water_um2_per_um3": {"400 to 700 nm": 38, "700 to 1350 nm": 3.4}, "mean_interband_ε2_from_800_to_2500_nm": 47}, "ground_state": {"method": "r²SCAN", "program": "dft", "energy_above_hull_meV_per_atom": 0, "magnetic_order": "none"}, "notes_on_the_results": {"notes": ["The free electrons' plasma energy is 3.64 eV (4.2 along a, 2.4 along b and 4.1 along c). The plasmon is given for light polarised along a, where the crystal conducts best. With the transitions between bands, the lowest plasmon lies at 10.92 eV, where that polarisation's ε₁ rises through zero and ε₂, with the free electrons' part, is 0.59.", "For light polarised along a, the ε₂ of the transitions between bands is already over 1 at 0.3 eV, the lowest energy that is looked at, so no onset is given. A clear window, in which it stays under 1 just above the plasmon, is looked for only where the plasmon lies under 5 eV.", "At 633 nm, by axis, ε is −15 + 5.3i along a, −11 + 13i along b and −14 + 8.2i along c. Depending on the polarisation, it reflects 85% along a, 68% along b and 78% along c, a contrast of 16 points by the unrounded values.", "The absorption of a small sphere of it in water has no strong, clear peak between 0.5 and 5 eV, but rises to 98 μm² per μm³ by 5 eV. The sphere's plasmon needs ε₁ near −3.5 and a small ε₂.", "From 0.79 eV to 0.94 eV, ε₁ is negative for one polarisation and positive for another, and that is the widest of several such stretches. But to count as hyperbolic it has to be larger in size than ε₂ in both, and no such range is 0.05 eV wide. Within that stretch it comes nearest at 0.88 eV, where ε is −68 + 51i along a, 1.9 + 49i along b and −47 + 52i along c.", "The remaining notes are on the crystal's structure and ground state.", "Learned potentials relaxed some other structures of this formula and put them higher, and DFT didn't calculate them, so one may still be lower."]}, "run_times": {"this_property": ["r²SCAN single point with independent-particle optics (14 atoms, 192 k-points, 217 bands, k·p interpolation between the k-points): 4.7 min on 4 vCPUs (Intel Xeon)."]}}